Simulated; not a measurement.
{"formula": "Mg2RhCu3", "space_group": "R-3m", "property": "plasma frequency and Fermi velocity", "method": {"name": "r²SCAN", "program": "The DFT code and BoltzTraP2 26.3.1", "known_error": "In our tests on 28 metals, its plasma frequencies missed the measured ones by 13% in the median and were mostly too high, most of all in the magnets Fe and FeSn, at 1.7 and 2.6 times the measured."}, "notes": ["BoltzTraP2 interpolated the bands from 288 irreducible k-points. The sums over the Fermi surface are at 300 K, without spin–orbit coupling. The plasma frequency is Drude's, unscreened. All electrons are taken to have one mean free path λ, which isn't calculated. Correlations that make electrons heavier are left out."], "values": {"plasma_frequency_eV": 5.34, "rms_fermi_velocity_1e5_m_per_s": 6.28, "resistivity_times_mean_free_path_1e-16_ohm_m2": 11.1, "lowest_plasma_frequency_eV": 4.97, "highest_plasma_frequency_eV": 5.52, "resistivity_times_mean_free_path_along_best_axis_1e-16_ohm_m2": 10.5, "resistivity_times_mean_free_path_along_worst_axis_1e-16_ohm_m2": 12.7}, "structure": {"cell": {"a": 4.829, "c": 12.87}, "sites": [["Mg", "6c", 0, 0, 0.3732], ["Rh", "3a", 0, 0, 0], ["Cu", "9d", 0.5, 0, 0.5]], "relaxed_in": "r²SCAN", "starting_structure": "a calculated one from the Alexandria database"}, "ground_state": {"method": "r²SCAN", "program": "dft", "energy_above_hull_meV_per_atom": 14, "magnetic_order": "none"}, "notes_on_the_results": {"notes": ["The plasma frequency is 5.52 eV in the ab plane and 4.97 along c, with a root mean square of 5.34. On their own k-mesh, these sums have 0.40 states per eV and atom at the Fermi level.", "The resistivity times λ is 10.5 × 10⁻¹⁶ Ω m² in the ab plane and 12.7 along c, with a harmonic mean of 11.1."]}, "run_times": {"this_property": ["r²SCAN single point with band energies, 3 runs (6 atoms, 8×8×8 k-mesh): from 12 s (bands at 111 k-points) to 21 s (bands at 320 k-points) on 4 vCPUs (AMD EPYC), summing to 51 s.", "BoltzTraP2, band interpolation and Boltzmann transport, 2 runs (6 atoms, 5 bands): 9 s (288 irreducible k-points) and 10 s (111 irreducible k-points) on 4 vCPUs (AMD EPYC).", "Together these used 4.7 vCPU-minutes."]}}